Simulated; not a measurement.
{"formula": "AgInTe2", "space_group": "I-42d", "property": "relaxed structure and ground state", "method": {"name": "revPBE", "program": "dft", "in_general": "The crystal is relaxed with density functional theory in a plane-wave PAW code, using revPBE, a GGA functional, with spin. DFT starts from a learned potential's guess (PET-MAD or PET-OMat) where that lies near the starting structure, and from the starting structure too where the guess goes far. A few collinear magnetic orders are tried wherever a moment survives, and the relaxation keeps the starting symmetry unless such an order lowers it. All this is at 0 K, for perfectly ordered crystals, without zero-point energy, spin–orbit coupling, a Hubbard U or long-range dispersion forces.", "caveats": ["Spin–orbit coupling, which is left out, may narrow or close this gap. In our tests on 257 tellurides, pooled over methods from PBE and r²SCAN to hybrids and G₀W₀, it took 0.2 eV off the gap in the median, and up to 0.6."]}, "values": {"volume_Å3_per_atom": 36.23, "density_g_per_cm3": 5.48, "formation_energy_eV_per_atom": -0.324, "band_gap_eV": 0.08, "least_direct_gap_eV": 0.08, "magnetic_order": "none"}, "structure": {"cell": {"a": 6.647, "c": 13.119}, "sites": [["Ag", "4a", 0, 0, 0], ["In", "4b", 0, 0, 0.5], ["Te", "8d", 0.2467, 0.25, 0.125]], "relaxed_in": "revPBE", "starting_structure": "a measured one from the Crystallography Open Database", "before_relaxation": {"space_group": "I-42d", "cell": {"a": 6.467, "c": 12.633}, "sites": [["Ag", "4a", 0, 0, 0], ["In", "4b", 0, 0, 0.5], ["Te", "8d", 0.2618, 0.25, 0.125]]}}, "measured": ["Measured at an unlisted temperature: a = 6.467 Å and c = 12.633 Å (Kasiviswanathan et al., Journal of Materials Science Letters, 1986; COD 1509412). The relaxed volume is 9.7% larger. In the measured cell, the relaxed fractional coordinates put every atom within 0.10 Å of its measured place."], "notes_on_the_results": {"notes": ["Relaxed AgInTe₂: space group I-42d, 8 atoms in the primitive cell, 36.23 Å³ per atom, 5.48 g/cm³", "Neighbours: Ag has 4 Te at 2.85 Å [AgTe₄ tetrahedron]. In has 4 Te at 2.88 Å [InTe₄ tetrahedron]. Te has 2 Ag at 2.85 Å and 2 In at 2.88 Å.", "Formation energy: −0.324 eV per atom, from fcc Ag (space group Fm-3m), tetragonal In (space group I4/mmm) and trigonal Te (space group P3_121).", "Magnetism: no moments. No lower state came from starting with parallel spins.", "Band gap (revPBE): 0.08 eV, direct, at Γ. Spin–orbit coupling, which is left out, may narrow or close this gap. In our tests on 257 tellurides, pooled over methods from PBE and r²SCAN to hybrids and G₀W₀, it took 0.2 eV off the gap in the median, and up to 0.6."]}, "run_times": {"this_calculation": ["revPBE single point, 4 runs (8 atoms): from 6 s (147 k-points, light settings) to 31 s (147 k-points, spin-polarised, light settings) on 4 vCPUs (AMD EPYC), summing to 60 s.", "revPBE relaxation, 2 runs (8 atoms): 31 s (147 k-points, 4 steps) and 32 s (75 k-points, 7 steps) on 4 vCPUs (AMD EPYC).", "revPBE relaxation (8 atoms, 392 k-points, 2 steps): 15 s on 16 vCPUs (AMD EPYC).", "revPBE single point with band energies, 3 runs (8 atoms, 147 k-points): from 8 s (bands at 3 k-points) to 30 s (bands at 90 k-points) on 4 vCPUs (AMD EPYC), summing to 49 s.", "Together these used 15 vCPU-minutes."]}}